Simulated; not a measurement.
{"formula": "BaSe", "space_group": "Fm-3m", "property": "point defect", "of": {"defect": "Sr on Ba's site"}, "method": {"name": "r²SCAN+rVV10 supercell at one k-point, searched from several starting structures in PBEsol, corrected for its size, and set against HSE06's band edges", "program": "VASP 6.6.1, with our DFT code for the band edges and the permittivity, and pydefect 0.10.1 for the correction", "known_error": "This sort of defect wasn't checked systematically, but donors' levels deeper than 0.1 eV were 0.4 eV from measured ones on average, and anion vacancies' 0.6 eV; formation energies were 0.5 eV off for Schottky and Frenkel pairs, nearly all in halides, and a like calculation of neutral oxygen vacancies was 0.8 eV off."}, "notes": ["Charges from +2 to −2 were calculated, in a supercell of 54 atoms whose images lie 14.0 Å apart. There, at one mean-value k-point, away from Γ, VASP relaxed 16 defect structures with PBEsol, and then, with r²SCAN+rVV10, the best at each charge that the defect held. A relaxation stops, often at its first step in the second functional, once it is predicted to gain under 4 meV more in the first or 8 meV in the second, and that gain is counted. One that runs out of steps may have up to 50 meV left. The size correction (after Kumagai and Oba) uses a static permittivity of 11.9.", "An electron that might trap itself beside it wasn't sought. Only the nearest neighbours are listed, so longer bonds may be left out. HSE06 often makes so wide a gap too narrow, by a few tenths of an eV or, in the widest, by over 2 eV, so levels may lie further from one edge or both than is given, and one just inside the true gap may be missed. The edges' error also passes into the formation energies of charged states, and of those with a shallow or localised carrier.", "The remaining notes are on the crystal's structure and ground state.", "The gap in r²SCAN+rVV10 is typically 20 to 30% too narrow, by our tests."], "structure": {"cell": {"a": 6.609}, "sites": [["Ba", "4a", 0, 0, 0], ["Se", "4b", 0.5, 0.5, 0.5]], "relaxed_in": "r²SCAN+rVV10", "starting_structure": "a measured one from the Crystallography Open Database"}, "values": {"host_band_gap_eV": 2.81, "stable_charges": [0], "transition_levels": [], "formation_energy_with_fermi_level_at_valence_band_top_eV": {"+2": 0.76, "0": 0.02}, "formation_energy_with_fermi_level_in_mid_gap_eV": 0.02, "growth_for_these_energies": {"favours_the_defect": "most", "chemical_potentials_from_elements_at_0_K_eV": {"Sr": -0.01, "Ba": -0.03}, "in_equilibrium_with": ["solid SrSe from the Materials Project"]}}, "ground_state": {"method": "r²SCAN+rVV10", "program": "our DFT code", "energy_above_hull_meV_per_atom": 0, "magnetic_order": "none"}, "notes_on_the_results": {"notes": ["Aligned by the mean electrostatic potential, HSE06's valence-band top lies 0.32 eV below r²SCAN+rVV10's, and its conduction-band bottom 0.26 eV above r²SCAN+rVV10's, whose gap is 2.23 eV with the supercell's settings. Unless it is said below, a deep level stays put while those edges move, so its depth changes by that edge's shift.", "The defect is neutral at every Fermi level, with no level in the gap. No positive state was found to be stable in the gap (though the crossing (+2/0) lies only 0.37 eV inside the valence band).", "At a charge of 0, it has 6 Se at 3.23 Å, where Ba had 6 Se at 3.30 Å.", "At a charge of +2 it or the atoms near it can rearrange, but the best such structure that was found misses being stable by 0.74 eV where it comes nearest: it has 6 Se at 3.00 to 3.26 Å, where Ba had 6 Se at 3.30 Å, and lies 0.5 Å off the site, and 2 Se atoms have moved 1.1 Å towards the defect's site, and two Se have formed a bond of 2.44 Å."]}, "run_times": {"this_property": ["Our DFT code, r²SCAN single point, 2 runs (2 atoms): 5 s (5×5×5 k-mesh) and 5 s (8×8×8 k-mesh) on 4 vCPUs (AMD EPYC).", "Our DFT code, r²SCAN single point with band energies, 4 runs (2 atoms): from 4 s (5×5×5 k-mesh, bands at 11 k-points) to 6 s (5×5×5 k-mesh, bands at 47 k-points) on 4 vCPUs (AMD EPYC), summing to 20 s.", "Our DFT code, HSE06 single point with band energies (2 atoms, 5×5×5 k-mesh, bands at 2 k-points): 10 s on 16 vCPUs (AMD EPYC).", "Our DFT code, r²SCAN DFPT Γ-point phonons, permittivity and Born charges with their ground state (2 atoms, 6×6×6 k-mesh, further k-points of its own for the field's response): 13 s on 4 vCPUs (AMD EPYC).", "pydefect, finite-size charge corrections, 14 runs: 2 to 3 s each on 4 vCPUs (AMD EPYC), summing to 38 s.", "Its runs, timed or not, include those on the perfect crystal, and any on an element, but not those behind its hull of competing phases."]}}